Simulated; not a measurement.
{"formula": "MgTiAu6", "space_group": "C2/m", "property": "orbital make-up of the electronic states", "method": {"name": "r²SCAN, with Löwdin's projections of the states", "program": "our DFT code", "known_error": "In our tests on 61 crystals, our DFT code and VASP agreed within 0.05 eV on a centre and 1 point on a share nine times in ten, but another choice of orbitals often changes a share by 10 to 60% of itself, and typically moves a centre by 0.1 eV, or by 0.3 for an early metal's d and 0.7 for a metal's p."}, "notes": ["Our DFT code projects the states on free atoms' orbitals, made orthogonal by Löwdin's method, and our own script averages over energy, so counts and shares are approximate.", "A shell's centre is the mean energy of the middle 80% of its filled states, over all its element's atoms, and its marks are the means around their 10% and 90% points. Its count includes its share of the bonds, so a formally empty shell has one too.", "Energies are from the Fermi level, and states are counted down to −12 eV, or −17 for Ti 3d. A shell may have gaps between its marks, so its centre is a mean and needn't be a level. Weight in a distant band can pull a mark far out, and the centre too.", "Densities of states are of both spins, and are converged to about 5%, except beside narrow peaks and in dips. Those at the Fermi level are averaged over about 0.1 eV, so beside a steep edge they take in its tail.", "The rest of the states lies in shells that aren't named, such as most elements' outer s, or in no orbital, as between the atoms. Most metals' empty p shells aren't projected on, so their neighbours' counts and shares take in part of that weight.", "These states are calculated without spin–orbit coupling, which would split Au 5d."], "caution": "The crystal's structure or ground state is in some doubt; see the notes after the results.", "structure": {"cell": {"a": 9.068, "b": 4.108, "c": 8.23, "beta": 116.85}, "sites": [["Mg", "2a", 0, 0, 0], ["Ti", "2c", 0, 0, 0.5], ["Au", "4i", 0.2494, 0, 0.8712], ["Au", "4i", 0.251, 0, 0.3795], ["Au", "4i", 0.4969, 0, 0.2526]], "relaxed_in": "r²SCAN", "starting_structure": "a calculated one from the Alexandria database"}, "values": {"filled_shells": {"Ti 3d": {"electrons_per_atom": 2.9, "centre_eV": -2.13, "lower_mark_eV": -6.2, "upper_mark_eV": -0.2}, "Au 5d": {"electrons_per_atom": 9.7, "centre_eV": -4.86, "lower_mark_eV": -6.6, "upper_mark_eV": -2.9}}, "states_at_the_fermi_level_per_eV_per_atom": 0.4, "mean_states_per_eV_per_atom_in_ranges_from_the_fermi_level": {"−1.5 to 0 eV": 0.38, "−0.3 to 0 eV": 0.44, "0 to 0.3 eV": 0.35, "0 to 1.5 eV": 0.66}, "shares_at_the_fermi_level_percent": {"Ti 3d": 48, "Au 5d": 15, "the rest": 37}, "states_at_the_fermi_level_per_eV_per_atom_of_its_element": {"Ti 3d": 1.51, "Au 5d": 0.081}}, "ground_state": {"method": "r²SCAN", "program": "our DFT code", "energy_above_hull_meV_per_atom": 33, "magnetic_order": "antiferromagnetic", "kind_of_order_is_decided_in_this_method": false}, "notes_on_the_results": {"notes": ["Within 1.5 eV of the Fermi level the density of states, per eV and atom and averaged over about 0.1 eV, is highest (0.89) at +0.85 eV. Within 1.5 eV of the Fermi level it is lowest (0.24) at −1.45 eV.", "The remaining notes are on the crystal's structure and ground state.", "The magnetic order is undecided, since the lowest states are too close to rank with confidence. Only some starts reach its moments, and DFT often gives such a metal moments that the real one lacks, so this one's may not be real.", "Spin–orbit coupling takes the ground state's largest spin moment from 0.45 to 0.25 μB."]}, "run_times": {"this_property": ["Our DFT code, r²SCAN single point with density of states (16 atoms, 200 k-points, 1,134-point k-mesh for the density of states, spin-polarised): 3.5 min on 16 vCPUs (AMD EPYC)."]}}